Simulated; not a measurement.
{"formula": "Ti4VAl3", "space_group": "Pmma", "property": "Bader charges", "method": {"name": "r²SCAN, with Bader's analysis of the density", "program": "our DFT code", "known_error": "In our tests on over 100 crystals, our DFT code's and VASP's mean charges of an element differed by 0.01 e in the median, and by about 0.3 e at most, in perchlorates, where our DFT code's match a calculation with all the electrons."}, "notes": ["Sites are numbered by element in the order of the structure's list, and are given only where an element's atoms differ by 0.05 e or more.", "A Bader charge is not an oxidation state: in a salt it's usually smaller, and in an alloy it also counts how the atoms share the space.", "Our own script averages the atoms' charges, and gives any maximum of the density on a bond between two like atoms of a non-metal or metalloid to those atoms.", "Electrons between the atoms, as in an electride, count as an atom's unless the density has a maximum there.", "The remaining notes are on the crystal's structure and ground state.", "r²SCAN can give a metal moments that are too large, or that the real one lacks, and can choose the wrong order."], "values": {"mean_charges_e": {"Ti": 0.74, "V": -0.33, "Al": -0.88}, "charges_of_unlike_sites_e": {"Al1": -0.71, "Al2": -0.97, "Al3": -0.96}, "mean_basin_volumes_Å3": {"Ti": 13.2, "V": 17.3, "Al": 19.8}}, "structure": {"cell": {"a": 9.218, "b": 5.745, "c": 4.891}, "sites": [["Ti", "4g", 0, 0.2448, 0], ["Ti", "4k", 0.25, 0.2469, 0.3404], ["V", "2c", 0, 0, 0.5], ["Al", "2d", 0, 0.5, 0.5], ["Al", "2e", 0.25, 0, 0.8333], ["Al", "2f", 0.25, 0.5, 0.8352]], "relaxed_in": "r²SCAN", "starting_structure": "a calculated one from the Alexandria database"}, "ground_state": {"method": "r²SCAN", "program": "our DFT code", "energy_above_hull_meV_per_atom": 10, "magnetic_order": "antiferromagnetic"}, "run_times": {"this_property": ["Our DFT code, r²SCAN single point with Bader charges (32 atoms, 168 k-points, spin-polarised): 77 s on 16 vCPUs (AMD EPYC)."]}}